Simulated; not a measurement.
{"formula": "ErMoO4F", "space_group": "P2_1/c", "property": "point defect", "of": {"defect": "F vacancy"}, "method": {"name": "HSE06 supercell at one k-point, with the atoms held where r²SCAN left them after a search in PBEsol, and corrected for its size", "program": "VASP 6.6.1, with our DFT code for the band gap and the permittivities, and pydefect 0.10.1 for the correction", "known_error": "Seven anion vacancies' levels were 0.5 eV from measured ones on average."}, "notes": ["Charges from +1 to −1 were calculated, in a supercell of 84 atoms whose images lie 9.8 Å apart. There, at one mean-value k-point, away from Γ, VASP relaxed five defect structures with PBEsol, and then, with r²SCAN, the best at each charge that the defect held. A relaxation stops, often at its first step in the second functional, once it is predicted to gain under 4 meV more in the first or 8 meV in the second, and that gain is counted. One that runs out of steps may have up to 50 meV left. The size correction (after Kumagai and Oba) uses a static permittivity of 8.9 to 11.6 by axis.", "In such a compound of Mo, HSE06's gap may be too wide as well as too narrow, and the levels' depths err with it.", "The remaining notes are on the crystal's structure and ground state.", "Er is calculated as trivalent, with its 4f electrons held in the core, so their moment and levels are left out. Its PAW file is pslibrary's, regenerated with an added f projector that was set by agreement with VASP.", "The gap in r²SCAN is usually too narrow, but the 4f levels that are left out, above all Pr's and Tb's, can really lie inside a wide gap, and make the real one narrower still."], "caution": "Some of these results are doubtful; see the notes after them.", "values": {"host_band_gap_eV": 5.24, "stable_charges": [1, 0], "further_charges_may_be_stable": true, "transition_levels": [{"charges": "+1/0", "above_valence_band_eV": null, "below_conduction_band_eV": null}]}, "structure": {"cell": {"a": 5.161, "b": 12.183, "c": 6.587, "beta": 113.22}, "sites": [["Er", "4e", 0.1388, 0.0506, 0.3006], ["Mo", "4e", 0.4221, 0.1437, 0.871], ["O", "4e", 0.1905, 0.0651, 0.9625], ["O", "4e", 0.2602, 0.6536, 0.4039], ["O", "4e", 0.3081, 0.2219, 0.2945], ["O", "4e", 0.4976, 0.069, 0.6628], ["F", "4e", 0.0427, 0.5984, 0.9623]], "relaxed_in": "r²SCAN", "starting_structure": "a calculated one from the Materials Project"}, "ground_state": {"method": "r²SCAN", "program": "our DFT code", "energy_above_hull_meV_per_atom": 0, "magnetic_order_without_4f_moments": "none"}, "notes_on_the_results": {"notes": ["VASP then ran HSE06 on two of the defect's structures and on the perfect cell, with the atoms held. Those are the states that were stable in r²SCAN or might become so, and the hybrid hasn't tested any other charge. The valence-band top is the perfect cell's highest level, moved by r²SCAN's step from its k-point to the true top, and the gap of 5.2 eV is HSE06's by our DFT code. The 4f electrons of Er are held in the core, so any band edge, level or trapping that they would bring is left out.", "As the Fermi level rises through the gap, the defect's charge goes from +1 to 0. (+1/0) isn't settled: at a charge of 0, the study in r²SCAN, with self-interaction taken out, traps its electron, and the hybrid binds it less than that study does, and by under 0.6 eV if at all, on a structure from that study. It isn't known whether the defect can turn negative.", "Counting from the valence-band top, the study from r²SCAN's energies, in the same gap, has (+1/0) at 4.05 eV. That study's energy at a charge of 0 isn't plain r²SCAN's, whose self-interaction tends to spread a carrier. The trapped electron's energy is taken from its orbital, as calculated in the same structure without that carrier.", "At a charge of +1, its 2 nearest Er (at first 2.19 to 2.26 Å away) move about 0.2 Å outwards, its nearest F (at first 2.52 Å away) moves about 0.75 Å inwards, its nearest Mo (at first 2.59 Å away) moves about 0.1 Å outwards, and its 2 nearest O (at first 2.60 Å away) move about 0.1 Å inwards.", "With self-interaction taken out, the study in r²SCAN traps an electron 1.19 eV from the conduction-band bottom, at a charge of 0. Methods can differ by half an eV or more on such a carrier, even on one structure.", "These further numbers aren't settled. A state at a charge of 0 isn't counted, since a carrier is bound less than in r²SCAN with its self-interaction taken out. If it is counted, then by HSE06's own states, at +1 and 0, (+1/0) lies 0.50 eV below the conduction-band bottom.", "No starting structure put a second electron into the first one's distortion, so a state with two may lie lower than any here, which would deepen its level or add one."]}, "run_times": {"this_property": ["Our DFT code, r²SCAN single point (28 atoms, 24 k-points): 15 s on 4 vCPUs (AMD EPYC).", "Our DFT code, HSE06 single point with band energies (28 atoms, 18 k-points, bands at 3 k-points): 3.5 min on 16 vCPUs (AMD EPYC).", "Our DFT code, r²SCAN single point with band energies (28 atoms, 48 k-points, bands at 4 k-points): 10 s on 16 vCPUs (AMD EPYC).", "Our DFT code, r²SCAN DFPT Γ-point phonons, permittivity and Born charges with their ground state (28 atoms, 24 k-points): 32 min on 16 vCPUs (Intel Xeon).", "pydefect, finite-size charge corrections, 8 runs: 2 s each on 4 vCPUs, summing to 16 s.", "Its runs, timed or not, include those on the perfect crystal, and the semilocal search for the defect's structures."]}}